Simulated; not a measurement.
{"step": "Si–H–Si → Si–Si + H on a nearby anion, in a cell of charge +1", "site": "one of the stack's own Si–Si bonds", "place": "1.6 Å into the Si from interface 1, Si(001) under SiO₂", "stack": "SiO₂ on Si(001) (model 3)", "series": ["the reactions of one bond (at Si89–Si104, one of the stack's own Si–Si bonds) in a stack of SiO₂ on Si(001) (model 3), by the reagent"], "model": "The clean cell has 208 atoms and is 10.9 × 10.9 Å in the plane. It repeats 18 Å of Si and 12 Å of amorphous SiO₂, with no vacuum. In the plane the Si has r²SCAN's lattice constant (a = 5.444 Å). The film is one small, fully bonded network of about 2.2 g/cm³, which stands in for the glass. The channel's atoms with one, two and three bonds to O number 2, 5 and 2 at interface 1, and 2, 5 and 0 at interface 2. The cell is one of 48 networks that were annealed by switching bonds under a model of springs, with six H atoms on chosen sorts of site. The learned potential PET-MAD relaxed the lowest, and r²SCAN chose among eight for a low energy, a clean gap, a small field in the channel and a usual density. The cell was aged until 47 anneals and pushes with PET-MAD proposed nothing that r²SCAN put 0.01 eV lower. r²SCAN then relaxed its atoms and its period. A real interface has many local structures, and this is only one. The disorder of so small a cell leaves a built-in field of about 0.5 V/nm in the film, in HSE06, which shifts its levels with depth.", "method": "Plane-wave PAW DFT in our DFT code, with waves that fade out about a cutoff of 510 eV and end at 561, the one k-point (¼, ¼, ¼) and 0.01 eV of Gaussian smearing. A model of springs sketched routes for this step, with its possible partners and the sides from which they meet. A learned potential followed those, and proposed 4 routes. The meta-GGA r²SCAN took a single point at each one's top, and relaxed the ends of each, with all atoms free in a fixed lattice. It ran a climbing-image nudged elastic band of five inner images on 1 of them. The screened hybrid HSE06 then relaxed that route's ends and band again. The values in the double range-separated hybrid HISS are single points on HSE06's structures. A charge's periodic images are removed by this study's own solution of Komsa and Pasquarello's model for layered dielectrics. A band edge is the bulk's in the same functional, lined up by the potential in its layer. Every functional's start, top and end were solved with a search for lower electronic states. This is one step at one site of one model, and another mechanism can be lower. The energies have no vibrations, tunnelling or temperature.", "known_errors": "Against 10 measured activation energies of H₂'s reaction with dangling bonds and of the H's loss, with zero-point terms, HSE06 was 0.35 eV off on average (16% of their size). That missed our marks, but beat predicting no change between like cases. The others' mean misses were: HISS 0.36 eV (17%), r²SCAN 0.39 eV (18%). At the Si and Ge of a channel, its barriers counted from H₂ in the gas were on average 0.33 eV too low (21%), and its energies to free an H atom 0.48 eV too high (18%). Some of the measured barriers count from H₂ dissolved in the oxide, which could move that first error by 0.1 eV (6%) either way. Those are all in Si, SiGe, SiC or SiO₂, and no other material's, passivant's or step's energy was checked. In 162 cases drawn at random, a wider search from another seed found a top over 0.1 eV lower in r²SCAN for 11, by up to 1.05 eV (65% of its barrier). In 124 cases, VASP's r²SCAN barrier on the same structures differed by 0.01 eV on average (0.9%).", "notes": ["In r²SCAN another route's end, with the products placed otherwise, lies 0.40 eV under this one's, so the barrier from there is that much higher."], "conventions": "The reaction energy is the end's less the start's. Each is this route's own local minimum, with the reactants or the products side by side, and their lowest form can lie well under it. Atoms keep their numbers in the clean stack, but for added ones and the site's own H, which follow those, and z runs across the layers. Each near atom is given in one periodic image, so a bond may cross the cell's edge. An IAO charge is an atom's charge in our DFT code's intrinsic atomic orbitals. This thin cell's gap is wider than the bulk's, so it can hold a carrier on atoms that it would leave in a thick layer.", "bonds_in_HSE06": {"broken": ["Si89–H209", "Si104–H209"], "formed": ["Si89–Si104", "O197–H209"]}, "barrier_eV": {"HSE06": 1.46, "HISS": 1.72, "r²SCAN": 1.42}, "reverse_barrier_eV": {"HSE06": 0.91, "HISS": 1.12, "r²SCAN": 0.72}, "reaction_energy_eV": {"HSE06": 0.55, "HISS": 0.6, "r²SCAN": 0.7}, "agreement_of_the_functionals": {"spread_of_the_barrier": "0.30 eV, or 21% of HSE06's barrier", "all_give_the_reaction_energy_one_sign": true}, "paths": {"HSE06": {"distance_along_it_angstrom": [0.0, 0.6, 1.3, 2.02, 2.62, 3.35, 3.95], "uncorrected_energy_eV": [0.0, 0.05, 0.43, 1.43, 0.8, 0.55, 0.5], "lengths_angstrom": {"Si89–Si104": [3.05, 2.99, 2.74, 2.5, 2.4, 2.35, 2.34], "Si89–H209": [1.61, 1.63, 1.71, 2.09, 2.58, 2.96, 3.09], "Si104–H209": [1.59, 1.59, 1.59, 1.87, 2.3, 2.6, 2.76], "O197–H209": [3.08, 2.67, 2.1, 1.31, 0.98, 0.98, 0.98]}}, "r²SCAN": {"distance_along_it_angstrom": [0.0, 0.67, 1.28, 1.91, 2.42, 3.06, 3.71], "uncorrected_energy_eV": [0.0, 0.1, 0.55, 1.4, 0.94, 0.71, 0.66], "lengths_angstrom": {"Si89–Si104": [3.06, 2.94, 2.67, 2.49, 2.4, 2.36, 2.34], "Si89–H209": [1.62, 1.64, 1.76, 2.13, 2.55, 2.9, 3.07], "Si104–H209": [1.59, 1.58, 1.59, 1.87, 2.27, 2.54, 2.71], "O197–H209": [2.97, 2.5, 1.99, 1.3, 0.99, 0.98, 0.98]}}}, "hydrogen's_vibrations_in_r²SCAN": {"moving_atoms_with_all_others_held": ["H209"], "harmonic_modes_per_cm": {"start": [663, 914, 1979], "top": ["1277i", 888, 1341], "end": [496, 1163, 3401]}, "zero_point_energy_to_add_eV": {"barrier": {"H": -0.082, "D": -0.058}, "reverse_barrier": {"H": -0.176, "D": -0.124}, "reaction_energy": {"H": 0.093, "D": 0.066}}}, "rates": {"about": "Estimates as (kT/h) exp(−barrier/kT), with any zero-point term above, and with no entropy or tunnelling. They are for atoms that already lie as at that end, so the supply of a reactant isn't in them. A barrier under 0.15 eV has none, nor has a path with no top between its ends, or an end that is held or that lies over a dip. The isotope ratio is from the harmonic partition functions of the modes above. An error of 0.1 eV is a factor of 18 at 125 °C, and of 6 at 400 °C.", "forward at 125 °C": {"log10_per_second": {"HSE06": -4.5, "HISS": -7.8, "r²SCAN": -4.0}, "spread_in_decades": 3.8, "rate_over_that_with_D_for_every_moving_H": 2.2}, "forward at 400 °C": {"log10_per_second": {"HSE06": 2.8, "HISS": 0.9, "r²SCAN": 3.1}, "spread_in_decades": 2.2, "rate_over_that_with_D_for_every_moving_H": 1.7}, "reverse at 125 °C": {"log10_per_second": {"HSE06": 3.6, "HISS": 1.0, "r²SCAN": 6.0}, "spread_in_decades": 5.0, "rate_over_that_with_D_for_every_moving_H": 4.9}, "reverse at 400 °C": {"log10_per_second": {"HSE06": 7.7, "HISS": 6.1, "r²SCAN": 9.1}, "spread_in_decades": 3.0, "rate_over_that_with_D_for_every_moving_H": 2.7}}, "electrons_in_HSE06": {"gap of Si, eV": 1.13, "start": {"iao_charges": {"H209": -0.19, "Si89": 0.77, "Si104": 1.28, "O197": -0.91}}, "top": {"iao_charges": {"H209": 0.22, "Si89": 0.52, "Si104": 1.02, "O197": -0.8}, "localised orbitals over the valence edge of Si": [{"eV": 1.17, "spin": "both", "filling": 0.0, "largest_shares": {"Si89": 0.14, "H209": 0.09, "Si104": 0.06, "Si83": 0.05}}]}, "end": {"iao_charges": {"H209": 0.43, "Si89": 0.44, "Si104": 0.98, "O197": -0.74}}}, "ends_in_HSE06": {"start": [{"atom": "H209", "bonds_angstrom": {"Si104": 1.589, "Si89": 1.61}, "bond_angles_degrees": [144.5]}, {"atom": "Si89", "bonds_angstrom": {"O107": 1.604, "H209": 1.61, "Si83": 2.289, "Si86": 2.307}, "bond_angles_degrees": [92.8, 102.7, 108.4, 108.7, 115.8, 124.0]}, {"atom": "Si104", "bonds_angstrom": {"H209": 1.589, "O196": 1.604, "O144": 1.605, "Si96": 2.275}, "bond_angles_degrees": [98.9, 103.0, 106.3, 112.9, 115.0, 117.7]}, {"atom": "O197", "bonds_angstrom": {"Si97": 1.613, "Si138": 1.623}, "bond_angles_degrees": [146.4]}], "end": [{"atom": "H209", "bonds_angstrom": {"O197": 0.976}}, {"atom": "Si89", "bonds_angstrom": {"O107": 1.655, "Si83": 2.313, "Si86": 2.327, "Si104": 2.336}, "bond_angles_degrees": [101.6, 105.3, 106.4, 107.3, 114.5, 120.2]}, {"atom": "Si104", "bonds_angstrom": {"O144": 1.651, "O196": 1.663, "Si96": 2.285, "Si89": 2.336}, "bond_angles_degrees": [105.0, 106.4, 107.4, 112.3, 112.8, 113.0]}, {"atom": "O197", "bonds_angstrom": {"H209": 0.976, "Si138": 1.727, "Si97": 1.794}, "bond_angles_degrees": [108.6, 109.7, 141.2]}]}, "near_atoms_in_HSE06_angstrom": {"start": {"H209": [-0.23, -0.94, -1.16], "O197": [0.48, 1.09, 1.04], "Si104": [-1.56, -1.39, -0.41], "Si89": [0.35, -0.08, -2.39], "O107": [1.25, 0.83, -1.43], "Si97": [1.0, 1.93, -0.24], "O196": [-0.9, -2.06, 0.88], "O144": [-2.36, -0.04, -0.07], "Si138": [0.22, 1.1, 2.64], "O192": [0.89, -0.26, 3.22], "H106": [3.28, -0.42, 0.12], "O173": [-1.36, 1.04, 3.01], "O108": [2.51, 2.51, -0.24], "Si131": [-0.13, -3.37, 1.53], "Si101": [-3.48, 1.08, -0.59], "Si102": [-0.6, 3.56, -0.71], "Si86": [-1.17, 1.28, -3.48], "O177": [0.86, 2.46, 3.17], "Si83": [1.71, -1.58, -3.46], "Si96": [-2.51, -2.84, -1.88], "H109": [-1.02, 3.93, 0.65], "O204": [0.34, -2.91, 2.99], "Si134": [0.25, -1.58, 3.92], "Si103": [-3.82, -3.89, -0.21], "Si74": [3.09, -0.03, -4.6]}, "top, those over 0.1 Å from the start": {"H209": [0.0, 0.0, 0.0], "O197": [0.43, 0.92, 0.84], "Si104": [-1.36, -1.21, -0.42], "Si89": [0.2, -0.18, -2.07], "O107": [1.27, 0.95, -1.54], "Si97": [1.04, 2.01, -0.33], "O144": [-2.45, -0.08, 0.02], "Si138": [0.23, 1.03, 2.52], "O192": [0.91, -0.3, 3.12], "Si86": [-1.17, 1.21, -3.39], "O177": [0.96, 2.42, 2.84], "Si83": [1.62, -1.57, -3.31], "Si96": [-2.38, -2.73, -1.87], "Si103": [-3.72, -3.81, -0.22], "Si74": [3.02, -0.05, -4.51]}, "end, those over 0.1 Å from the start": {"H209": [0.52, 0.06, 0.87], "O197": [0.51, 1.0, 1.1], "Si104": [-1.34, -1.27, -0.68], "Si89": [0.14, -0.27, -2.18], "O107": [1.16, 0.67, -1.28], "Si97": [1.0, 1.95, -0.34], "O196": [-0.58, -1.89, 0.67], "Si138": [0.22, 1.19, 2.79], "O192": [0.89, -0.18, 3.31], "O173": [-1.35, 1.16, 3.1], "Si131": [-0.07, -3.26, 1.42], "O177": [0.92, 2.58, 3.05], "Si83": [1.63, -1.57, -3.39], "O204": [0.35, -2.79, 2.91]}}, "run_times": ["r²SCAN relaxation in our DFT code (208 atoms): 37 s on 16 vCPUs (AMD EPYC).", "r²SCAN single point with a search for lower states in our DFT code, 4 runs (208 to 209 atoms): 67 to 255 s each on 16 vCPUs (AMD EPYC, AMD EPYC 9755, Intel Xeon Platinum 8488C).", "sketches of the reaction's routes from a model of springs: 3 s on 2 vCPUs (Intel Xeon).", "searches for saddles and their ends with a learned potential, and not DFT (209 atoms): 15 s on one shared H100.", "r²SCAN single point in our DFT code, 4 runs (209 atoms): 44 to 64 s each on 16 vCPUs (AMD EPYC 9755).", "r²SCAN relaxation of a reaction's end in our DFT code, 8 runs (209 atoms): 57 to 255 s each on 16 vCPUs (AMD EPYC, Intel Xeon).", "r²SCAN elastic band in our DFT code (209 atoms): 744 s on 16 vCPUs (Intel Xeon).", "HSE06 relaxation in our DFT code (208 atoms): 17 s on one H200.", "HSE06 single point with a search for lower states in our DFT code (208 atoms): 27 s on one H200.", "HSE06 relaxation of a reaction's end in our DFT code, 2 runs (209 atoms): 164 to 261 s each on 16 vCPUs (AMD EPYC).", "HSE06 elastic band in our DFT code (209 atoms): 4,339 s on 16 vCPUs (AMD EPYC 9755).", "HSE06 single point with a search for lower states in our DFT code, 3 runs (209 atoms): 27 s each on one H100.", "HISS single point with a search for lower states in our DFT code, 3 runs (209 atoms): 41 to 43 s each on one H100.", "HISS single point with a search for lower states in our DFT code (208 atoms): 50 s on one H200.", "r²SCAN displacements of hydrogen in our DFT code, 3 runs (209 atoms): 165 to 333 s each on 16 vCPUs (Intel Xeon, Intel Xeon 6975P-C)."]}